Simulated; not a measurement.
{"formula": "AgSbSiO5", "space_group": "Pnna", "property": "relaxed structure and formation energy", "method": {"name": "r²SCAN", "program": "dft", "known_error": "On oxides and halides in our tests, it missed measured formation enthalpies by 0.07 eV per atom and volumes by 1% on average. Its competing phases and elements may have used any of our builds. Put on one zero, their energies agreed within 0.13 meV per atom in nine of ten, but about one magnetic run in fifty ended in another state."}, "notes": ["A learned potential took the relaxation's first steps, and DFT finished it. No distortion of lower symmetry was looked for, except any that an order of spins or orbitals brings, so the crystal may be unstable against one.", "The values with spin–orbit coupling rest on a further run, with no atom moved. All the others leave it out.", "The hull is built from a list of measured and predicted phases of these elements, in the same method. Most of those were relaxed by a learned potential and then loosely by DFT, which in a few left the potential's cell as it was.", "In our tests the cohesive energies of 22 transition metals missed by 0.4 eV per atom on average, and a compound carries its elements' errors in proportion.", "A label such as Sb1 counts that element's sites, in the structure's order.", "Our list of phases has no other structure of this formula, so none was compared.", "r²SCAN puts Cu's and Ag's filled d levels too high, so such a compound's gap is typically 0.8 to 1.5 eV too narrow, and can close."], "structure": {"cell": {"a": 12.755, "b": 10.761, "c": 6.276}, "sites": [["Ag", "8e", 0.1345, 0.093, 0.4646], ["Sb", "4a", 0, 0, 0], ["Sb", "4d", 0.8674, 0.25, 0.25], ["Si", "4c", 0.25, 0, 0.9228], ["Si", "4d", 0.4383, 0.25, 0.25], ["O", "8e", 0.0171, 0.1327, 0.7867], ["O", "8e", 0.0228, 0.6201, 0.7319], ["O", "8e", 0.1411, 0.7257, 0.0542], ["O", "8e", 0.1495, 0.0099, 0.0807], ["O", "8e", 0.2435, 0.62, 0.7364]], "relaxed_in": "r²SCAN", "before_relaxation": {"source": "a calculated one from the Open Quantum Materials Database", "space_group": "Pnna", "cell": {"a": 12.73, "b": 10.754, "c": 6.268}, "sites": [["Ag", "8e", 0.1395, 0.1032, 0.4562], ["Sb", "4a", 0, 0, 0], ["Sb", "4d", 0.8669, 0.25, 0.25], ["Si", "4c", 0.25, 0, 0.9237], ["Si", "4d", 0.4377, 0.25, 0.25], ["O", "8e", 0.0191, 0.1338, 0.7865], ["O", "8e", 0.0216, 0.6204, 0.7358], ["O", "8e", 0.1447, 0.7252, 0.0566], ["O", "8e", 0.1501, 0.0078, 0.0865], ["O", "8e", 0.2463, 0.6207, 0.7367]]}}, "values": {"formation_energy_eV_per_atom": -1.822, "energy_above_hull_meV_per_atom": 30, "cohesive_energy_eV_per_atom": 4.86, "band_gap_eV": 2.32, "gap_is_direct": true, "least_direct_gap_eV": 2.32, "density_g_per_cm3": 5.21, "volume_Å3_per_atom": 13.46, "magnetic_order": "none", "formation_energy_with_spin_orbit_eV_per_atom": -1.815, "band_gap_with_spin_orbit_eV": 2.26, "least_direct_gap_with_spin_orbit_eV": 2.26, "dimensions_of_bonding": 3, "is_polar": false, "nearest_neighbours_Å": {"Si–O": 1.61, "Sb–O": 1.93, "Ag–O": 2.46}, "neighbours": {"Ag": "4 O at 2.46 to 2.58 Å [AgO₄, with angles of 64 to 160°]", "Sb1 and Sb2": "6 O at 1.93 to 1.99 Å [SbO₆ octahedron, angles 85 to 95°]", "Si1 and Si2": "4 O at 1.61 to 1.63 Å [SiO₄ tetrahedron, angles 102 to 114°]", "O1, O4 and O5": "1 Si at 1.62 to 1.63 Å, 1 Sb at 1.97 to 1.99 Å (Si–O–Sb 126 to 128°) and 1 Ag at 2.46 to 2.58 Å", "O2": "2 Sb at 1.97 and 1.98 Å (128° apart) and 1 Ag at 2.50 Å", "O3": "1 Si at 1.61 Å and 1 Sb at 1.93 Å (Si–O–Sb 134°)"}, "shortest_distances_of_other_pairs_Å": {"Sb–Si": 3.21, "Ag–Si": 3.38, "Ag–Sb": 3.53, "Sb–Sb": 3.54, "Ag–Ag": 3.56}, "lowest_mixture_of_other_formulas": [{"formula": "AgSbO3", "space_group": "Fd-3m", "share_of_atoms": 0.625, "formation_energy_eV_per_atom": -1.151, "structure_is_from": "the Materials Project"}, {"formula": "SiO2", "space_group": "P3_221", "share_of_atoms": 0.375, "formation_energy_eV_per_atom": -3.021, "structure_is_from": "the Materials Project"}], "energy_above_that_mixture_meV_per_atom": 30}, "notes_on_the_results": {"notes": ["Through its 4 O, Ag shares an edge with 1 Sb, and corners with 3 Sb and 3 Si. Through its 6 O, Sb1 shares edges with 2 Ag, and corners with 2 Ag, 2 Sb (Sb–O–Sb 128°) and 4 Si. Through its 6 O, Sb2 shares corners with 4 Ag, 2 Sb (Sb–O–Sb 128°) and 4 Si. Through its 4 O, Si1 shares corners with 4 Ag and 4 Sb. Through its 4 O, Si2 shares corners with 2 Ag and 4 Sb.", "The formation energy is relative to fcc Ag, rhombohedral Sb, diamond Si and O₂ molecules.", "No moments survive from a start with parallel spins.", "The band gap is direct, at Γ."]}, "run_times": {"relaxation_and_ground_state": ["The learned potential PET-MAD, first guess at the structure, which DFT may not use (64 atoms): 22 s on 4 vCPUs (AMD EPYC).", "r²SCAN single point, 2 runs (64 atoms): 15 s (12 k-points, spin-polarised) and 63 s (54 k-points) on 16 vCPUs (AMD EPYC).", "r²SCAN single point (64 atoms, 8 k-points): 28 s on 4 vCPUs (AMD EPYC).", "r²SCAN relaxation (64 atoms, 12 k-points, 7 steps): 20 s on 16 vCPUs (AMD EPYC).", "r²SCAN single point with band energies (64 atoms, 12 k-points, bands at 39 k-points): 53 s on 16 vCPUs (Intel Xeon).", "r²SCAN single point with band energies, 2 runs (64 atoms, 12 k-points): 39 s (bands at 10 k-points) and 41 s (bands at 22 k-points) on 4 vCPUs.", "r²SCAN+SOC single point with band energies (64 atoms, 8 k-points, bands at 10 k-points): 96 s on 16 vCPUs (AMD EPYC).", "Together these used 75 vCPU-minutes."]}}